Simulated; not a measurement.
{"formula": "C2H9GaN2", "space_group": "Cc", "property": "band gap", "method": {"name": "HSE06, without phonons or spin–orbit coupling, but for the values that name the coupling", "program": "dft", "known_error": "In our tests on crystals of molecules or rare-gas atoms, HSE06's gap was 2 to 4.6 eV narrower than our G₀W₀'s and 3.8 narrower than one measured band gap, though 0.3 above one edge of absorption."}, "notes": ["HSE06's band edges were sought on its k-mesh, at points where the ground state's bands lie at or near their edges, and where its own levels pointed to a narrower gap. So a place that symmetry doesn't fix is usually taken from those bands, and is only rough.", "Coordinates of k are in the reciprocal axes of the conventional cell."], "values": {"band_gap_eV": 5.29, "gap_type": "indirect, but nearly direct", "valence_top_at": "Γ", "conduction_bottom_at": "near k = (0.19, 0.56, 0.02)", "least_direct_gap_eV": 5.31, "least_direct_gap_at": "near k = (0.17, 0.51, −0.01)", "band_gap_with_spin_orbit_eV": 5.29}, "structure": {"cell": {"a": 6.629, "b": 19.322, "c": 7.83, "beta": 94.22}, "sites": [["N", "4a", 0, 0.0183, 0], ["N", "4a", 0.0467, 0.0398, 0.3926], ["N", "4a", 0.1616, 0.174, 0.4826], ["N", "4a", 0.1937, 0.2295, 0.3644], ["H", "4a", 0.032, 0.0238, 0.2661], ["H", "4a", 0.077, 0.3277, 0.3046], ["H", "4a", 0.0747, 0.3059, 0.5261], ["H", "4a", 0.103, 0.119, 0.0499], ["H", "4a", 0.1126, 0.093, 0.8315], ["H", "4a", 0.1832, 0.193, 0.6054], ["H", "4a", 0.1906, 0.4959, 0.9957], ["H", "4a", 0.2911, 0.06, 0.9928], ["H", "4a", 0.2564, 0.4168, 0.5393], ["H", "4a", 0.2567, 0.4489, 0.3254], ["H", "4a", 0.2747, 0.3766, 0.0914], ["H", "4a", 0.3074, 0.3437, 0.7547], ["H", "4a", 0.393, 0.0592, 0.6348], ["H", "4a", 0.4213, 0.2974, 0.3054], ["H", "4a", 0.398, 0.2329, 0.8723], ["H", "4a", 0.4429, 0.0889, 0.2969], ["H", "4a", 0.4388, 0.2709, 0.5242], ["H", "4a", 0.5048, 0.2123, 0.3606], ["Ga", "4a", 0.315, 0.085, 0.4542], ["Ga", "4a", 0.3939, 0.3731, 0.9288], ["C", "4a", 0.0534, 0.2857, 0.3942], ["C", "4a", 0.1339, 0.0758, 0.9658], ["C", "4a", 0.2889, 0.4618, 0.4616], ["C", "4a", 0.4017, 0.2538, 0.3911]], "relaxed_in": "r²SCAN+rVV10", "starting_structure": "a measured one from the Crystallography Open Database"}, "ground_state": {"method": "r²SCAN+rVV10", "program": "dft", "energy_above_hull_meV_per_atom": 270, "band_gap_eV": 4.25, "magnetic_order": "none"}, "notes_on_the_results": {"notes": ["At their nearest, the two edges' k-points lie 0.25 Å⁻¹ apart.", "Spin–orbit coupling doesn't change the gap in r²SCAN on this structure, and so is taken not to change HSE06's.", "The remaining notes are on the crystal's structure and ground state.", "Its volume ends 8% smaller than in the measured structure from which it began. The calculation leaves out thermal and zero-point expansion."]}, "run_times": {"this_property": ["HSE06 single point with band energies (56 atoms, 10 k-points, bands at 6 k-points): 38 s on 16 vCPUs (AMD EPYC).", "r²SCAN single point, 2 runs (56 atoms): 12 s (24 k-points) and 17 s (80 k-points) on 16 vCPUs.", "r²SCAN single point with band energies, 3 runs (56 atoms, 24 k-points): from 13 s (bands at 21 k-points) to 23 s (bands at 65 k-points) on 16 vCPUs, summing to 52 s.", "r²SCAN+SOC single point with band energies (56 atoms, 24 k-points, with a search for the band edges over many further k-points): 68 s on 16 vCPUs (AMD EPYC).", "Together these used 50 vCPU-minutes.", "Of these, the runs added for a study of the band edges with spin–orbit coupling (methods run: r²SCAN, r²SCAN+SOC) used 40 vCPU-minutes.", "A calculation may also rest on runs that weren't added for it."]}}